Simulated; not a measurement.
{"formula": "HfSi2O6", "space_group": "C2/c", "property": "elastic stiffness", "method": {"name": "r²SCAN, from the stresses under strains of about 1% with the atoms relaxed, at 0 K", "program": "dft", "known_error": "In our tests of r²SCAN on semiconductors and insulators without moments, the bulk modulus was typically 6% from the measured one (167 crystals), and the shear modulus 4%, mostly too high (57)."}, "notes": ["The constants are the independent ones, in Voigt's notation, with x along a and y in the plane of a and b.", "The first three moduli are a polycrystal's, as Hill's means of Reuss's and Voigt's bounds, and they give the sound speeds and the Debye temperature. The hydrostatic bulk modulus is a single crystal's, in the limit of zero pressure. The minimum conductivity is Cahill's estimate of what vibrations alone would carry in the same solid fully disordered, at high temperature, and isn't the crystal's.", "An elastically stable crystal can still have unstable vibrations.", "The values leave out spin–orbit coupling.", "The remaining notes are on the crystal's structure and ground state.", "The gap in r²SCAN is typically 20 to 30% too narrow, by our tests."], "values": {"bulk_modulus_GPa": 106, "shear_modulus_GPa": 61.9, "young_modulus_GPa": 155, "poisson_ratio": 0.26, "elastically_stable": true, "elastic_constants_GPa": {"C11": 180, "C12": 87.3, "C13": 41.2, "C22": 196, "C23": 63.4, "C33": 200, "C44": 47.2, "C55": 54.5, "C66": 93.5, "C15": 2.9, "C25": -5.3, "C35": -15.8, "C46": -7.9}, "density_g_per_cm3": 4.82, "hydrostatic_bulk_modulus_GPa": 105, "bulk_modulus_bounds_GPa": [105, 107], "shear_modulus_bounds_GPa": [59.1, 64.7], "universal_anisotropy_index": 0.49, "bulk_over_shear_modulus": 1.71, "young_moduli_along_x_y_z_GPa": [139, 144, 174], "linear_compressibilities_along_x_y_z_per_TPa": [3.56, 2.38, 3.6], "longitudinal_sound_speed_km_per_s": 6.25, "transverse_sound_speed_km_per_s": 3.58, "mean_sound_speed_km_per_s": 3.98, "debye_temperature_K": 509, "minimum_lattice_thermal_conductivity_W_per_m_K": 1.4}, "structure": {"cell": {"a": 9.849, "b": 9.137, "c": 5.371, "beta": 109.33}, "sites": [["Hf", "4e", 0, 0.115, 0.25], ["Si", "8f", 0.2007, 0.4198, 0.2427], ["O", "8f", 0.1218, 0.0649, 0.6413], ["O", "8f", 0.1443, 0.2534, 0.212], ["O", "8f", 0.1441, 0.4996, 0.9589]], "relaxed_in": "r²SCAN", "starting_structure": "a calculated one from the Alexandria database"}, "ground_state": {"method": "r²SCAN", "program": "dft", "energy_above_hull_meV_per_atom": 50, "magnetic_order": "none"}, "run_times": {"this_property": ["r²SCAN relaxation in a fixed cell for the elastic constants, 8 runs (18 atoms, 90 k-points): from 13 s (2 steps) to 93 s (6 steps) on 4 vCPUs, summing to 6.8 min.", "r²SCAN relaxation in a fixed cell for the elastic constants (18 atoms, 90 k-points, 5 steps): 4 s on one H100 GPU.", "Together these used 27 vCPU-minutes and 4 s of an H100."]}}